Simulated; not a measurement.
{"formula": "Mn3Sn", "space_group": "P6_3/mmc", "property": "sound speeds, the Debye temperature, and rough estimates of the thermal conductivity", "method": {"name": "Christoffel's equation for sound, starting from the crystal as relaxed in vdW-DF3-opt2", "program": "VASP 6.6.1", "run_in": "vdW-DF3-opt2", "by_quantity": ["Debye temperature, longitudinal speed of sound, transverse speed of sound: vdW-DF3-opt2, from the elastic constants"], "in_general": "The elastic constants, from strained cells in the ground state's own method, give the speeds and the Debye temperature. Cahill's model gives the conductivity of a glass, and Slack's formula a rough one for the crystal, with no scattering calculated and the anharmonicity guessed from Poisson's ratio. In our test on 51 measured crystals, with r²SCAN's elastic constants, Slack's was typically off by a factor of 2.6, either way. The ground state's own program gives the stresses. Our own scripts fit the elastic constants to them, and apply the published formulas.", "as_run": ["These figures are from a single magnetic domain's constants, so the speeds along each axis depend on which domain that is."], "caveats": ["Real crystals have a little extra Mn on the Sn sites. This is the ideal Mn₃Sn."]}, "structure": {"cell": {"a": 5.439, "c": 4.323}, "sites": [["Mn", "6h", 0.8461, 0.6922, 0.25], ["Sn", "2c", "1/3", "2/3", 0.25]], "relaxed_in": "vdW-DF3-opt2", "starting_structure": "a measured one from the Crystallography Open Database"}, "values": {"longitudinal_sound_speed_of_a_polycrystal_in_km/s": 4.84, "shear_sound_speed_of_a_polycrystal_in_km/s": 2.51, "Debye_mean_of_the_sound_speeds_in_km/s": 2.76, "highest_sound_speed_in_any_direction_in_km/s": 5.54, "lowest_sound_speed_in_any_direction_in_km/s": 1.78, "acoustic_impedance_of_a_polycrystal_in_MRayl": 41.1, "Debye_temperature_from_the_elastic_constants_in_K": 342, "least_lattice_thermal_conductivity_at_300_K_by_Cahill's_model_in_W/(m_K)": 0.86, "lattice_thermal_conductivity_at_300_K_by_Slack's_formula_in_W/(m_K)": null}, "notes_on_the_results": {"notes": ["Sound, from the elastic constants by VASP's vdW-DF3-opt2: in a polycrystal 4.84 km/s lengthwise and 2.51 in shear, from a bulk modulus of 128 GPa, a shear modulus of 53.4 GPa and a density of 8.50 g/cm³. Its acoustic impedance is 41.1 MRayl.", "The three waves' speeds in km/s are 5.54, 2.46 and 2.18 along a; 4.98, 2.96 and 1.89 along b; 5.41, 2.18 and 1.78 along c. Over all directions they range from 1.78 to 5.54.", "Debye temperature: 342 K, from a mean speed of 2.76 km/s, which is over the single crystal's directions and weights the slowest waves most.", "Cahill's model gives 0.86 W/(m K) at 300 K for the conductivity that its lattice would have as a glass, which is roughly the least that it could have.", "In vdW-DF3-opt2 it is a metal, whose electrons carry and scatter heat, so Slack's estimate is left out.", "Its magnetic order has less symmetry than the crystal. These figures are from a single magnetic domain's constants, so the speeds along each axis depend on which domain that is."]}, "run_times": {"this_calculation": ["The learned potential PET-OMat, finite-difference Hessian to precondition DFT's relaxation, 7 runs (16 atoms): 12 to 13 s each on 4 vCPUs (AMD EPYC), summing to 87 s.", "VASP, vdW-DF3-opt2 relaxation in a fixed cell for the elastic constants, 7 runs (16 atoms, 858 k-points, spin-polarised): from 43 min (2 steps) to 5.2 h (13 steps) on 32 vCPUs (AMD EPYC), summing to 25 h.", "Together these used 805 vCPU-hours."]}}